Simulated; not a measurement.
{"formula": "LaYMo2O8", "space_group": "I-4", "property": "band gap and magnetic moments under pressure", "method": {"name": "r²SCAN+U (U = 2.7 eV on Mo), from cells of slightly less and more volume with the shape and atoms relaxed, at 0 K", "program": "dft", "known_error": "In our tests of r²SCAN on nine mostly stiff crystals without moments, the gap's dE/d ln V was on average 1.0 eV from the measured one and its dE/dP 7 meV per GPa, though a soft crystal's error per GPa can be many times that, and those tests say nothing of a magnet's slopes."}, "notes": ["The remaining notes are on the crystal's structure and ground state.", "The gap in r²SCAN+U may be too narrow, but a U on Mo or W can also open a gap in a crystal that is really a metal.", "r²SCAN+U can choose the wrong magnetic order, or give one to a crystal that really has none.", "A U can give moments to a compound with one d electron that really has none, as it does the metal SrVO₃, and VO₂, whose ions really pair."], "caution": "Some of these results are doubtful; see the notes after them.", "structure": {"cell": {"a": 5.304, "c": 11.351}, "sites": [["La", "2a", 0, 0, 0], ["Y", "2c", 0, 0.5, 0.25], ["Mo", "2b", 0, 0, 0.5], ["Mo", "2d", 0, 0.5, 0.75], ["O", "8g", 0.1529, 0.2577, 0.4166], ["O", "8g", 0.1742, 0.7509, 0.8281]], "relaxed_in": "r²SCAN+U (U = 2.7 eV on Mo)", "starting_structure": "a calculated one from the Alexandria database"}, "values": {"gap_slope_with_pressure_meV_per_GPa": null, "gap_slope_with_log_volume_eV": null, "least_direct_gap_slope_with_log_volume_eV": null, "log_moment_slope_with_log_volume": null, "hydrostatic_bulk_modulus_GPa": null}, "ground_state": {"method": "r²SCAN+U", "program": "dft", "energy_above_hull_meV_per_atom": 35, "band_gap_eV": 1.2, "magnetic_order": "antiferromagnetic"}, "notes_on_the_results": {"notes": ["Under pressure the cell has a strain that costs next to nothing, so no slope is given.", "Its elastic constants didn't settle whether the structure is mechanically stable, and these results are for it with its symmetry kept."]}, "run_times": {"this_property": ["r²SCAN+U relaxation in a fixed cell, 7 runs (24 atoms, 140 k-points, spin-polarised): from 2.0 min (6 steps) to 3.8 min (10 steps) on 16 vCPUs, summing to 20 min."]}}